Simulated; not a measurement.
{"formula": "VIr5Al4", "space_group": "P4/mmm", "property": "magnetic moments under pressure", "method": {"name": "r²SCAN, from cells of slightly less and more volume with the shape and atoms relaxed, at 0 K", "program": "dft", "known_error": "In our tests of r²SCAN on three strongly magnetic metals, the net moment's fall with pressure was within 12% of the measured one in two of them, but three times too small in YFe₂, and in 29 crystals whose d ln m/d ln V was 1 or more, another meta-GGA found no magnetic order in half, and typically differed by a factor of two in the rest."}, "notes": ["The values leave out spin–orbit coupling.", "The remaining notes are on the crystal's structure and ground state.", "r²SCAN can give a metal moments that are too large, or that the real one lacks, and can choose the wrong order."], "caution": "The crystal's structure or ground state is in some doubt; see the notes after the results.", "structure": {"cell": {"a": 2.924, "c": 15.806}, "sites": [["V", "1a", 0, 0, 0], ["Ir", "1d", 0.5, 0.5, 0.5], ["Ir", "2h", 0.5, 0.5, 0.1105], ["Ir", "2h", 0.5, 0.5, 0.3073], ["Al", "2g", 0, 0, 0.207], ["Al", "2g", 0, 0, 0.4026]], "relaxed_in": "r²SCAN", "starting_structure": "a calculated one from the Alexandria database"}, "values": {"log_moment_slope_with_log_volume": 3.71, "hydrostatic_bulk_modulus_GPa": 251}, "ground_state": {"method": "r²SCAN", "program": "dft", "energy_above_hull_meV_per_atom": 15, "magnetic_order": "antiferromagnetic"}, "notes_on_the_results": {"notes": ["With 2% less and more volume (steps of 0.02 in ln V), and the shape and atoms relaxed, in the same magnetic order, the pressure changes by +5.25 and −4.79 GPa, which is a bulk modulus of 251 GPa. Each 1% of volume changes a by 0.32% and c by 0.36%.", "The integral of the spin density's size, which is 0.13 μB per atom, changes by −7.30% when squeezed and by +7.56% when stretched, so d ln m/d ln V is 3.71.", "The remaining notes are on the crystal's structure and ground state.", "In its magnetic order, a distortion shifts atoms by up to 0.04 Å, which is averaged out in the structure that is given."]}, "run_times": {"this_property": ["r²SCAN relaxation in a fixed cell, 8 runs (40 atoms, 180 k-points, spin-polarised): from 95 s (1 step) to 5.5 min (4 steps) on 16 vCPUs, summing to 23 min."]}}